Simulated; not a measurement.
{"material": "YH₂ on β-Ga₂O₃(100)", "family": "contacts to zinc oxide and gallium oxide", "design": {"semiconductor": "beta-Ga2O3", "face": "(100)", "contact": "YH2"}, "name": "YH₂ on β-Ga₂O₃(100)", "semiconductor": "beta-Ga2O3", "semiconductor_face": "(100)", "contact": "YH2", "contact_structure": "relaxed from COD 9009050", "contact_space_group": "Fm-3m", "spin": "none, so any magnetic order is left out", "terminating_element": null, "segregated_element": null, "method": "Periodic cells of alternating semiconductor and contact, each with two interfaces and its own orientation of the contact, which takes the strain. The learned potential PET-MAD chose each cell's endings and arrangement. The DFT code then relaxed all but the semiconductor's middle in r²SCAN (PAW, 480 eV). A barrier joins r²SCAN's Fermi level to the bulk's HSE06 band edges through the electrostatic potential in that middle. It and the interface energy are means of the cell's two interfaces. The interface energy is against the bulk semiconductor and the strained contact, whose strain energy is the learned potential's, at the chemical potentials given, which are in the middle of any range that is left free, and against the pure element for any added atoms. That with no reservoir has each cell at the potentials that favour it least, of those that the two crystals allow. A relaxation has settled once its forces are under 0.12 eV/Å and the next step promises under 0.03 eV, or once they are under 0.35 eV/Å and two steps have gained under 0.03 eV.", "check_against_measurements": {"summary": "This method failed its comparison with measurements on such contacts. Against published electron barriers of 28 contacts on ZnO and β-Ga₂O₃, it was 0.57 eV off (root mean square), and 0.28 eV too low on average. The difference between two contacts was 0.75 eV off, which is worse than the 0.25 eV of predicting none, as it makes barriers vary with the metal far more than measured ones do. Compounds and interface energies are unchecked. That comparison came before the search was made to favour stoichiometric faces, and a rerun of most of its cases was still worse than predicting none. The calculated gaps of ZnO and β-Ga₂O₃ are only 2.50 and 4.19 eV, against a measured 3.35 (as quoted in Allen's thesis, University of Canterbury, 2008) and 4.88 (as quoted by Mock et al., Physical Review B 96, 245205, 2017), so hole barriers are probably too low. So these values are this method's, and aren't known to be a real contact's.", "properties": {}}, "notes": ["every interface is clean and at 0 K; the search lets the outer 3 to 4 Å of each crystal mix, which for a reactive metal can take up most or all of the contact, as that may be only 11 Å thick", "the search is short and can miss the lowest arrangement, and the barriers have no image lowering or band bending", "the k-mesh is shifted to leave out the zone's centre, so states at a band's very edge aren't sampled; a negative barrier means that the Fermi level lies in the band, and its size is rough", "in choosing the cells, any more or less O than a stoichiometric face has was priced at whichever end of the semiconductor's range of chemical potentials favours it least"], "caution": "Some of these results are doubtful; see the notes after them.", "electron_barrier_eV": -0.04, "hole_barrier_eV": 4.23, "hse06_band_gap_eV": 4.19, "interface_energy_J_per_m2": -5.23, "interface_energy_with_no_reservoir_J_per_m2": -1.71, "values_are": "means over the cells", "cells_without_a_result": 0, "barrier_standard_error_eV": 0.37, "barrier_standard_error_is": "from the difference between a cell's two interfaces", "chemical_potentials_against_the_elements_eV": {"Ga": -2.61, "O": -1.74, "Y": -1.22, "H": -0.61}, "cells": [{"contact_face": "(111)", "contact_strains_percent": [5.3, -4.6], "area_angstrom2": 35.3, "formula": "H24Ga33O57Y14", "electron_barrier_eV": -0.04, "hole_barrier_eV": 4.23, "interface_energy_J_per_m2": -5.23, "rough_electron_barriers_at_the_semiconductors_upper_and_lower_faces_from_the_field_in_its_middle_eV": [-0.41, 0.33], "k_mesh": [6, 6, 1], "largest_force_eV_per_angstrom": 0.023, "relaxation_settled": true, "thickest_mixed_layer_angstrom": 2.5, "contact_atoms": 38, "contact_atoms_over_3.6_angstrom_from_the_semiconductors": 14, "structure_from_the_learned_potential": {"lattice_angstrom": [[-6.077, 0.0, 0.0], [-3.038, -5.808, 0.0], [0.505, -1.086, 39.62]], "species": ["Y", "Y", "Y", "H", "H", "H", "H", "H", "H", "O", "O", "Y", "Y", "Y", "O", "O", "O", "O", "O", "Ga", "O", "Ga", "Ga", "Ga", "O", "O", "O", "O", "Ga", "Ga", "Ga", "Ga", "O", "O", "O", "O", "O", "O", "O", "O", "Ga", "Ga", "Ga", "Ga", "O", "O", "O", "O", "Ga", "Ga", "Ga", "Ga", "O", "O", "O", "O", "O", "O", "O", "O", "Ga", "Ga", "Ga", "Ga", "O", "O", "O", "O", "Ga", "Ga", "Ga", "Ga", "O", "O", "O", "O", "O", "O", "O", "O", "Ga", "Ga", "Ga", "Ga", "O", "O", "O", "O", "Ga", "Ga", "Ga", "Ga", "O", "O", "O", "O", "O", "O", "O", "Ga", "Y", "Y", "O", "H", "H", "O", "H", "Y", "Y", "Y", "H", "H", "H", "H", "H", "H", "Y", "Y", "Y", "H", "H", "H", "H", "H", "H", "H", "H", "H"], "cartesian_positions_angstrom": [[-4.002, -2.067, -16.677], [-0.843, -0.101, -16.574], [-7.068, -3.949, -16.555], [-4.861, -0.117, -16.274], [-4.955, -4.04, -16.263], [-1.908, -1.927, -16.173], [-5.9, -2.23, -15.486], [-3.037, -3.6, -15.479], [-3.782, -1.496, -14.484], [-6.912, -4.32, -14.336], [-3.951, -5.808, -14.29], [-4.775, -3.735, -13.881], [-1.623, -2.114, -13.79], [-8.115, -5.638, -12.994], [-5.834, -2.2, -12.809], [-2.949, -3.441, -12.792], [-7.532, -4.362, -11.053], [-4.666, -4.214, -11.088], [-1.584, -1.577, -11.077], [-6.046, -2.776, -10.907], [-4.455, -1.457, -10.944], [-3.055, -2.942, -10.9], [-4.603, -5.79, -10.073], [-7.553, -5.778, -9.836], [-3.098, -5.763, -9.007], [-6.088, -2.893, -8.978], [-3.031, -2.95, -8.966], [-6.009, -5.746, -8.911], [-4.565, -2.915, -7.905], [-1.515, -2.893, -7.884], [-6.092, -0.078, -7.039], [-3.025, -0.094, -6.998], [-4.565, -1.287, -7.062], [-1.51, -1.314, -6.963], [-7.597, -4.482, -6.911], [-4.553, -4.469, -6.883], [-3.035, -5.661, -5.066], [-6.079, -5.653, -5.05], [-3.038, -3.038, -4.931], [-6.076, -3.038, -4.931], [-7.596, -4.247, -4.864], [-4.557, -4.247, -4.864], [-6.076, -1.428, -4.054], [-3.038, -1.428, -4.054], [-4.557, -1.385, -3.02], [-1.519, -1.385, -3.02], [-7.596, -4.382, -2.931], [-4.557, -4.382, -2.931], [-6.076, -4.339, -1.897], [-3.038, -4.339, -1.897], [-4.557, -1.52, -1.087], [-1.519, -1.52, -1.087], [-3.038, -2.729, -1.02], [-6.076, -2.729, -1.02], [-3.038, -0.118, -0.913], [-6.076, -0.118, -0.913], [-4.557, -1.303, 0.913], [-1.519, -1.303, 0.913], [-7.596, -4.5, 1.02], [-4.557, -4.5, 1.02], [-6.076, -5.709, 1.087], [-3.038, -5.709, 1.087], [-4.557, -2.89, 1.897], [-1.519, -2.89, 1.897], [-3.038, -2.847, 2.931], [-6.076, -2.847, 2.931], [-3.038, -0.036, 3.02], [-6.076, -0.036, 3.02], [-4.557, -5.802, 4.054], [-7.596, -5.802, 4.054], [-3.038, -2.982, 4.864], [-6.076, -2.982, 4.864], [-7.596, -4.192, 4.931], [-4.557, -4.192, 4.931], [-1.514, -1.572, 5.084], [-4.564, -1.572, 5.085], [-3.031, -2.768, 6.918], [-6.071, -2.765, 6.948], [-3.033, -0.139, 7.029], [-6.07, -0.164, 7.076], [-4.542, -1.357, 7.022], [-1.525, -1.355, 7.021], [-6.082, -4.346, 7.905], [-3.038, -4.337, 7.883], [-7.613, -4.349, 9.002], [-4.551, -4.33, 8.987], [-1.561, -1.474, 8.994], [-4.503, -1.47, 9.002], [-6.076, -1.403, 9.885], [-3.031, -1.418, 10.06], [-7.618, -4.41, 10.911], [-4.545, -4.383, 10.891], [-3.058, -5.739, 11.071], [-6.077, -2.985, 10.928], [-3.02, -2.974, 11.124], [-6.056, -5.676, 11.128], [-7.592, -4.132, 12.907], [-4.576, -4.139, 12.94], [-4.285, -1.497, 13.406], [-3.094, -3.003, 13.139], [-6.162, -2.254, 13.014], [-6.068, -5.622, 13.608], [-1.904, -1.841, 14.176], [-5.67, -2.685, 15.198], [-3.62, -6.716, 16.157], [-6.507, -5.132, 15.728], [-3.57, -3.219, 16.004], [-1.417, -3.004, 16.238], [-7.616, -6.979, 16.508], [-4.611, -4.954, 16.966], [-5.502, -7.115, 17.392], [-5.664, -2.981, 17.405], [-2.426, -5.067, 17.357], [-3.775, -3.732, 18.554], [-7.668, -7.019, 18.633], [-1.489, -3.069, 19.045], [-5.572, -6.96, 19.801], [-5.447, -3.142, 19.796], [-2.407, -5.106, 19.749], [-3.325, -3.106, 20.766], [-6.067, -5.065, 18.626], [-3.551, -7.147, 20.582], [-4.476, -1.156, 20.582], [-4.489, -5.112, 20.219], [-6.57, -4.836, 20.716], [-5.463, -6.948, 22.133], [-5.524, -3.125, 21.996], [-2.511, -5.09, 21.994]]}, "structure_relaxed_in_r2scan": {"lattice_angstrom": [[-6.077, 0.0, 0.0], [-3.038, -5.808, 0.0], [0.622, -1.136, 39.354]], "species": ["Y", "Y", "Y", "H", "H", "H", "H", "H", "H", "O", "O", "Y", "Y", "Y", "O", "O", "O", "O", "O", "Ga", "O", "Ga", "Ga", "Ga", "O", "O", "O", "O", "Ga", "Ga", "Ga", "Ga", "O", "O", "O", "O", "O", "O", "O", "O", "Ga", "Ga", "Ga", "Ga", "O", "O", "O", "O", "Ga", "Ga", "Ga", "Ga", "O", "O", "O", "O", "O", "O", "O", "O", "Ga", "Ga", "Ga", "Ga", "O", "O", "O", "O", "Ga", "Ga", "Ga", "Ga", "O", "O", "O", "O", "O", "O", "O", "O", "Ga", "Ga", "Ga", "Ga", "O", "O", "O", "O", "Ga", "Ga", "Ga", "Ga", "O", "O", "O", "O", "O", "O", "O", "Ga", "Y", "Y", "O", "H", "H", "O", "H", "Y", "Y", "Y", "H", "H", "H", "H", "H", "H", "Y", "Y", "Y", "H", "H", "H", "H", "H", "H", "H", "H", "H"], "cartesian_positions_angstrom": [[-4.016, -1.951, -16.678], [-0.811, -0.068, -16.629], [-7.084, -3.962, -16.606], [-4.888, -0.061, -15.997], [-4.959, -3.992, -16.24], [-1.905, -1.872, -16.17], [-5.891, -2.145, -15.477], [-3.056, -3.435, -15.416], [-3.773, -1.391, -14.426], [-6.911, -4.26, -14.352], [-3.971, -5.757, -14.266], [-4.788, -3.685, -13.928], [-1.646, -2.092, -13.864], [-8.133, -5.61, -13.114], [-5.871, -2.175, -12.794], [-2.965, -3.393, -12.784], [-7.544, -4.367, -11.052], [-4.654, -4.217, -11.028], [-1.581, -1.59, -10.988], [-6.036, -2.769, -10.921], [-4.449, -1.503, -10.886], [-3.048, -2.956, -10.901], [-4.594, -5.79, -10.036], [-7.553, -5.784, -9.86], [-3.078, -5.772, -8.975], [-6.085, -2.897, -8.949], [-3.027, -2.97, -8.935], [-6.023, -5.745, -8.89], [-4.56, -2.909, -7.906], [-1.514, -2.891, -7.884], [-6.085, -0.079, -7.038], [-3.026, -0.092, -6.999], [-4.56, -1.295, -7.006], [-1.512, -1.31, -6.941], [-7.595, -4.475, -6.874], [-4.552, -4.467, -6.859], [-3.034, -5.653, -5.039], [-6.079, -5.652, -5.032], [-3.038, -3.038, -4.931], [-6.076, -3.038, -4.931], [-7.596, -4.247, -4.864], [-4.557, -4.247, -4.864], [-6.076, -1.428, -4.054], [-3.038, -1.428, -4.054], [-4.557, -1.385, -3.02], [-1.519, -1.385, -3.02], [-7.596, -4.382, -2.931], [-4.557, -4.382, -2.931], [-6.076, -4.339, -1.897], [-3.038, -4.339, -1.897], [-4.557, -1.52, -1.087], [-1.519, -1.52, -1.087], [-3.038, -2.729, -1.02], [-6.076, -2.729, -1.02], [-3.038, -0.118, -0.913], [-6.076, -0.118, -0.913], [-4.557, -1.303, 0.913], [-1.519, -1.303, 0.913], [-7.596, -4.5, 1.02], [-4.557, -4.5, 1.02], [-6.076, -5.709, 1.087], [-3.038, -5.709, 1.087], [-4.557, -2.89, 1.897], [-1.519, -2.89, 1.897], [-3.038, -2.847, 2.931], [-6.076, -2.847, 2.931], [-3.038, -0.036, 3.02], [-6.076, -0.036, 3.02], [-4.557, -5.802, 4.054], [-7.596, -5.802, 4.054], [-3.038, -2.982, 4.864], [-6.076, -2.982, 4.864], [-7.596, -4.192, 4.931], [-4.557, -4.192, 4.931], [-1.518, -1.576, 5.052], [-4.561, -1.576, 5.053], [-3.041, -2.765, 6.887], [-6.081, -2.76, 6.9], [-3.043, -0.125, 6.988], [-6.079, -0.143, 7.026], [-4.553, -1.348, 7.037], [-1.531, -1.346, 7.035], [-6.084, -4.338, 7.904], [-3.04, -4.334, 7.902], [-7.602, -4.334, 8.975], [-4.561, -4.31, 8.963], [-1.561, -1.469, 8.977], [-4.529, -1.459, 8.988], [-6.086, -1.412, 9.934], [-3.043, -1.434, 10.054], [-7.621, -4.418, 10.924], [-4.564, -4.372, 10.904], [-3.079, -5.696, 11.003], [-6.09, -2.975, 10.964], [-3.021, -2.997, 11.094], [-6.052, -5.678, 11.082], [-7.595, -4.178, 12.884], [-4.609, -4.179, 12.941], [-4.278, -1.537, 13.196], [-3.115, -3.074, 13.156], [-6.195, -2.305, 13.158], [-6.077, -5.703, 13.615], [-2.007, -1.983, 14.283], [-5.75, -2.604, 15.282], [-3.304, -6.046, 15.352], [-6.532, -5.15, 15.669], [-3.624, -3.19, 16.022], [-1.482, -3.145, 16.371], [-7.701, -6.949, 16.538], [-4.585, -4.995, 16.824], [-5.552, -7.1, 17.304], [-5.615, -3.065, 17.396], [-2.413, -5.053, 17.37], [-3.815, -3.844, 18.46], [-7.577, -7.058, 18.75], [-1.519, -3.119, 18.84], [-5.505, -6.946, 19.626], [-5.496, -3.196, 19.605], [-2.486, -5.102, 19.637], [-3.279, -3.094, 20.459], [-6.026, -5.091, 18.483], [-3.507, -7.139, 20.43], [-4.45, -1.06, 21.119], [-4.516, -5.106, 20.377], [-6.587, -4.871, 20.506], [-5.373, -6.987, 22.022], [-5.484, -3.171, 21.79], [-2.446, -4.965, 21.834]]}}], "notes_on_the_results": {"notes": ["in cell 1 one or more of the contact's atoms have at least four O neighbours, as in their oxide, which the mixed layer's thickness can miss; the barrier is that of this reacted interface", "in cell 1 the two interfaces together hold much more O than the semiconductor's formula gives, as the search could add and remove atoms; a real contact with less O to draw on could have another barrier", "at electron barriers under 0.31 eV the Fermi level is inside r²SCAN's own conduction band, whose electrons may hold the barrier up", "in its cell the two crystals have mixed, so the interface isn't abrupt: the barrier there is that of the mixed layer found, and not of the contact's own crystal and face, and the interface energy includes the heat of that reaction, as far as this thin cell and short search let it go", "the search could add or remove atoms at the chemical potentials given, as if from a reservoir, and the interface energy includes what that gained; had the two crystals been their only source, with pure elements left over, the same cells would give −1.71 J/m², or less if those elements reacted in turn", "the valence edge is the highest level on the k-mesh, without spin–orbit coupling, so the gap and the hole barrier may be a little over this method's converged values"]}, "run_times": ["structure search with the learned potential PET-MAD, 2 runs (128 to 265 atoms): 864 to 1,534 s each on 16 vCPUs (AMD EPYC).", "r²SCAN relaxation (128 atoms): 204 s on 16 vCPUs (Intel Xeon).", "r²SCAN single point (128 atoms): 553 s on 16 vCPUs (Intel Xeon)."]}